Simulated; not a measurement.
{"formula": "BeO", "space_group": "P6_3mc", "property": "point defect", "of": {"defect": "V on Be's site"}, "method": {"name": "HSE06 supercell at one k-point, with the atoms relaxed from where r²SCAN left them after a search in PBEsol, and corrected for its size, with r²SCAN's changes of energy in a larger supercell of 224 atoms", "program": "VASP 6.6.1, with our DFT code for the band gap and the permittivities, and pydefect 0.10.1 for the correction", "known_error": "Twelve levels of V to Ni in five semiconductors, none an oxide or halide, lay 0.2 eV too near the valence band on average and up to 0.75; those tests had no larger supercell and no relaxation in the hybrid."}, "notes": ["Charges from +3 to −3 were calculated, in a supercell of 104 atoms whose images lie 9.7 Å apart. There, at one mean-value k-point, away from Γ, VASP relaxed 35 defect structures with PBEsol, and then, with r²SCAN, the best at each charge that the defect held. A relaxation stops, often at its first step in the second functional, once it is predicted to gain under 4 meV more in the first or 8 meV in the second, and that gain is counted. One that runs out of steps may have up to 50 meV left. The size correction (after Kumagai and Oba) uses a static permittivity of 6.7 to 7.5 by axis.", "Where V has a partly filled d or f shell, its levels are less sure, since its starting structures and spins are r²SCAN's, and a hybrid too can misplace such a shell.", "Only the nearest neighbours are listed, so longer bonds may be left out.", "The remaining notes are on the crystal's structure and ground state.", "The gap in r²SCAN is typically 20 to 30% too narrow, by our tests."], "caution": "Some of these results are doubtful; see the notes after them.", "values": {"host_band_gap_eV": 9.57, "stable_charges": [3, 2, 1, 0, -1, -2, -3], "transition_levels": [{"charges": "+3/+2", "above_valence_band_eV": 0.41, "below_conduction_band_eV": 9.16}, {"charges": "+2/+1", "above_valence_band_eV": 1.78, "below_conduction_band_eV": 7.79}, {"charges": "+1/0", "above_valence_band_eV": 5.17, "below_conduction_band_eV": 4.4}, {"charges": "0/-1", "above_valence_band_eV": 7.46, "below_conduction_band_eV": 2.11}, {"charges": "-1/-2", "above_valence_band_eV": 9.07, "below_conduction_band_eV": 0.51}, {"charges": "-2/-3", "above_valence_band_eV": 9.08, "below_conduction_band_eV": 0.49}], "capture_of_a_carrier": {"charge_before": 0, "captures": "hole", "zero_phonon_line_eV": 5.17, "relaxation_energy_eV": 1.26, "mean_phonon_energy_meV": 102, "huang_rhys_factor": 12.4, "classical_barrier_to_nonradiative_capture_eV": 3.02, "emission_peak_if_radiative_eV": 3.91, "emission_width_at_300_K_eV": 0.86}}, "structure": {"cell": {"a": 2.691, "c": 4.37}, "sites": [["Be", "2b", "1/3", "2/3", 0], ["O", "2b", "1/3", "2/3", 0.3777]], "relaxed_in": "r²SCAN", "starting_structure": "a measured one from the Crystallography Open Database"}, "ground_state": {"method": "r²SCAN", "program": "our DFT code", "energy_above_hull_meV_per_atom": 0, "magnetic_order": "none"}, "notes_on_the_results": {"notes": ["VASP then relaxed the perfect cell and seven of the defect's structures in HSE06, on the same lattice. The perfect cell's atoms hardly moved. The valence-band top is the perfect cell's highest level, moved by r²SCAN's step from its k-point to the true top, and the gap of 9.6 eV is HSE06's by our DFT code.", "With r²SCAN, VASP also relaxed the states that are stable or nearly so in a larger supercell, of 224 atoms whose images lie 12.5 Å apart, and corrected them likewise. That changed their energies by −0.13 eV at +3, −0.08 eV at +2, −0.06 eV at +1, −0.08 eV at 0, −0.17 eV at −1, −0.24 eV at −2 and −0.53 eV at −3. HSE06 wasn't run in that cell, and its energies at those charges are given the same changes. A still larger cell might move a level by up to as much again, either way.", "As the Fermi level rises through the gap, the defect's charge goes from +3 to +2, then +1, then 0, then −1, then −2, then −3. (+3/+2) lies 0.41 eV above the valence-band top and 9.16 eV below the conduction-band bottom. (+2/+1) lies 1.78 eV above the valence-band top and 7.79 eV below the conduction-band bottom. (+1/0) lies 5.17 eV above the valence-band top and 4.40 eV below the conduction-band bottom. (0/−1) lies 7.46 eV above the valence-band top and 2.11 eV below the conduction-band bottom. (−1/−2) lies 9.07 eV above the valence-band top and 0.51 eV below the conduction-band bottom. (−2/−3) lies 9.08 eV above the valence-band top and 0.49 eV below the conduction-band bottom.", "Counting from the valence-band top, the study from r²SCAN's energies, in the same gap, has (+3/+2) at 1.08 eV; (+2/+1) at 2.27 eV; (+1/0) at 5.39 eV; (0/−1) at 7.54 eV; (−1/−2) at 8.97 eV; (−2/−3) at 9.11 eV.", "At a charge of +3, it has 4 O at 1.71 Å, where Be had 4 O at 1.64 Å. At a charge of +2, with one unpaired electron and 94% of the atoms' spin on one V, it has 4 O at 1.75 to 1.84 Å, where Be had 4 O at 1.64 Å. At a charge of +1, with two unpaired electrons and 97% of the atoms' spin on one V, it has 4 O at 1.84 to 1.92 Å, where Be had 4 O at 1.64 Å. At a charge of 0, with three unpaired electrons and 96% of the atoms' spin on one V, it has 5 O at 1.93 to 2.33 Å, where Be had 4 O at 1.64 Å. At a charge of −1, with four unpaired electrons and 94% of the atoms' spin on one V, it has 4 O at 2.01 to 2.04 Å, where Be had 4 O at 1.64 Å.", "The defect's own relaxation in HSE06 gained 0.02 eV at +3, 0.01 eV at +2, 0.01 eV at +1, 0.00 eV at 0, 0.00 eV at −1, 0.01 eV at −2 and 0.01 eV at −3.", "At a charge of 0 the defect can capture a hole from the valence-band top, which frees 5.17 eV. The atoms then move, by 1.2 amu^½ Å in mass-weighted distance, and give 1.26 eV to phonons, so the emission peaks at 3.91 eV. Of that relaxation, 0.43 eV is the correction for the cell's size, mostly for the ions' polarisation beyond it. The motion and its forces are only those within the cell. By the forces that set off that motion, the phonons' mean energy is 102 meV, and so the Huang–Rhys factor is 12. That makes the band 0.84 eV wide at half its height in the cold, and 0.86 eV at 300 K. The two states' parabolas cross 3.0 eV up, which is the classical barrier to capture without light. Any error in HSE06's gap passes into these energies. Stiff modes rule the phonons' mean energy, so the Huang–Rhys factor is a lower bound. This isn't the light of a transition within V's own d or f shells, which wasn't calculated. In our one test, HSE06 put the emission of C in GaN 0.6 eV too low.", "The charge −2 is stable by only 0.01 eV, which is within this method's error, so it may not be stable at all. HSE06 often makes so wide a gap too narrow, by a few tenths of an eV or, in the widest, by over 2 eV, so levels may lie further from one edge or both than is given, and one just inside the true gap may be missed."]}, "run_times": {"this_property": ["Our DFT code, r²SCAN single point (4 atoms, 486 k-points): 7 s on 4 vCPUs (Intel Xeon Platinum 8259CL).", "Our DFT code, HSE06 single point (4 atoms, 245 k-points): 2 s on 16 vCPUs (AMD EPYC).", "Our DFT code, r²SCAN single point with band energies (4 atoms, 847 k-points, bands at 4 k-points): 4 s on 4 vCPUs (AMD EPYC).", "Our DFT code, r²SCAN DFPT Γ-point phonons, permittivity and Born charges with their ground state (4 atoms, 486 k-points, 486-point k-mesh for the density and further k-points of its own for the field's response): 9 s on 4 vCPUs (AMD EPYC).", "pydefect, finite-size charge corrections, 51 runs: 1 to 3 s each on 4 vCPUs, summing to 2.0 min.", "Its runs, timed or not, include those on the perfect crystal, and the semilocal search for the defect's structures."]}}